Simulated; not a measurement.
{"formula": "Ag8GeS6", "space_group": "Pmn2_1", "property": "orbital make-up of the electronic states", "method": {"name": "r²SCAN, with Löwdin's projections of the states", "program": "our DFT code", "known_error": "In our tests on 61 crystals, our DFT code and VASP agreed within 0.05 eV on a centre and 1 point on a share nine times in ten, but another choice of orbitals often changes a share by 10 to 60% of itself, and typically moves a centre by 0.1 eV, or by 0.3 for an early metal's d and 0.7 for a metal's p."}, "notes": ["Our DFT code projects the states on free atoms' orbitals, made orthogonal by Löwdin's method, and our own script averages over energy, so counts and shares are approximate.", "A shell's centre is the mean energy of the middle 80% of its filled states, over all its element's atoms, and its marks are the means around their 10% and 90% points. Its count includes its share of the bonds, so a formally empty shell has one too.", "Energies are from the valence-band top, and states are counted down to −12 eV, or −17 for Ge 4s, Ge 4p and S 3p. A shell may have gaps between its marks, so its centre is a mean and needn't be a level. Weight in a distant band can pull a mark far out, and the centre too.", "The shares of the highest filled and the lowest empty state are means over any states that are degenerate with them. Those within 0.3 eV can differ, since a flatter band nearby can outweigh that state.", "The remaining notes are on the crystal's structure and ground state.", "r²SCAN puts Cu's and Ag's filled d levels too high, so such a compound's gap is typically 0.6 to 1.1 eV too narrow, and can close."], "caution": "Some of these results are doubtful; see the notes after them.", "structure": {"cell": {"a": 7.672, "b": 7.48, "c": 10.54}, "sites": [["Ag", "2a", 0, 0.124, 0], ["Ag", "2a", 0, 0.2122, 0.442], ["Ag", "4b", 0.2018, 0.647, 0.1167], ["Ag", "4b", 0.2041, 0.6059, 0.8279], ["Ag", "4b", 0.2034, 0.0303, 0.2308], ["Ge", "2a", 0, 0.7457, 0.483], ["S", "2a", 0, 0.3038, 0.2122], ["S", "2a", 0, 0.5081, 0.6117], ["S", "2a", 0, 0.7873, 0.9649], ["S", "2a", 0, 0.983, 0.61], ["S", "4b", 0.2402, 0.7452, 0.3646]], "relaxed_in": "r²SCAN", "starting_structure": "a calculated one from the Alexandria database"}, "values": {"filled_shells": {"Ag 4d": {"electrons_per_atom": 9.8, "centre_eV": -3.53, "lower_mark_eV": -4.9, "upper_mark_eV": -1.9}, "Ge 4s": {"electrons_per_atom": 1.2, "centre_eV": -10.63, "lower_mark_eV": -14.7, "upper_mark_eV": -6.7}, "Ge 4p": {"electrons_per_atom": 2.2, "centre_eV": null, "lower_mark_eV": null, "upper_mark_eV": -2.5}, "S 3p": {"electrons_per_atom": 4.8, "centre_eV": -3.22, "lower_mark_eV": -5.7, "upper_mark_eV": -0.6}}, "shares_within_0.3_eV_of_the_valence_band_top_percent": {"S 3p": 60, "Ag 4d": 34, "the rest": 5}, "shares_within_0.3_eV_of_the_conduction_band_bottom_percent": {"S 3p": 20, "Ag 4d": 9, "Ge 4s": 5, "the rest": 66}, "shares_of_the_highest_filled_state_percent": {"S 3p": 63, "Ag 4d": 33, "the rest": 4}, "shares_of_the_lowest_empty_state_percent": {"S 3p": 11, "Ag 4d": 9, "Ge 4s": 6, "the rest": 74}}, "ground_state": {"method": "r²SCAN", "program": "our DFT code", "energy_above_hull_meV_per_atom": 0, "magnetic_order": "none"}, "notes_on_the_results": {"notes": ["Part of Ge 4p lies far down, among the s bands, which pull its lower mark down to −13.3 eV, and can pull its centre too, which comes out at −6.99 eV, so neither is given as a value.", "The rest of the states lies in shells that aren't named, such as most elements' outer s, or in no orbital, as between the atoms. At the conduction-band bottom it is so large that the named shells are a poor description. Most metals' empty p shells aren't projected on, so their neighbours' counts and shares take in part of that weight."]}, "run_times": {"this_property": ["Our DFT code, r²SCAN single point with density of states (30 atoms, 48 k-points, 384-point k-mesh for the density of states): 3.8 min on 16 vCPUs (AMD EPYC)."]}}